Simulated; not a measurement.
{"material": "perovskite SrTiO₃ with 2 Ca for Sr in 8 formula units, with its cations in a quasi-random order, stress-free", "wanted": "its permittivity, soft modes and gap, as a capacitor's dielectric", "series": ["perovskite SrTiO₃ with 2 M for Sr in 8 formula units, with its cations in a quasi-random order, stress-free: M changes", "perovskite SrTiO₃ with n times 1 Ca for Sr, with its cations in a quasi-random order, stress-free: the share changes", "perovskite ATiO₃ with 2 Ca for A in 8 formula units, with its cations in a quasi-random order, stress-free: A changes", "perovskite SrMO₃ with 2 Ca for Sr in 8 formula units, with its cations in a quasi-random order, stress-free: M changes"], "method": "Plane-wave PAW DFT in VASP 6.6.1 (a patched build, r10), at 0 K and without spin, in a neutral periodic cell, Sr₆Ca₂Ti₈O₂₄. It has a cutoff of 600 eV, mostly the GW potentials, a correction for Pulay stress, and 8 k-points, moved a quarter of a step off Γ. Its cations' order is the one in that cell whose pair correlations are nearest to a random alloy's. The learned potential PET-MAD searched for distortions from 34 shaken starts, and PBEsol relaxed its lowest 3 minima and went on from the lowest. As the cell repeats, its added Ca atoms form endless rows of sites under 4 Å apart. Each functional relaxed the atoms and the lattice itself, and went on downhill wherever a vibration at Γ was unstable, alone or with a strain, whose stiffness was taken from the learned potential. So only distortions with this cell's period were tried. Force constants are by central differences: along all 117 directions in PBEsol, and along the soft and polar ones (21 in r²SCAN+rVV10 and 23 in the LDA) in the others, with PBEsol's between the rest. Optical permittivities and Born charges are by perturbation theory, which VASP doesn't have for meta-GGAs. So each permittivity that is labelled r²SCAN+rVV10 has that functional's structure and forces, but PBEsol's optical part and Born charges on that structure. For fields of 1 MV/cm, the atoms are relaxed at fixed strain under the field's forces on their zero-field Born charges, with the symmetry that the field leaves. Gaps are on a finer mesh through Γ. A hybrid's is for the r²SCAN+rVV10 structure, as PBEsol's gap there plus the hybrid's change from it on a coarse mesh. The dielectric-dependent hybrid is PBE0 with its share of exact exchange set to 1 over PBEsol's mean optical permittivity there.", "definitions": "Permittivities are relative and at fixed strain, for one domain with classical ions at 0 K, and have no part from moving walls, hopping defects or carriers. a, b and c are the conventional axes of the ideal perovskite structure, as this cell deforms them. Where it shears them, values along a, b and c are along the three perpendicular directions that lie nearest to them. A mean is a third of the trace. A numerical range is for every force constant being 0.1 eV/Å² stiffer or softer, and a permittivity is given as over a value where a direction that carries a dipole is too flat to resolve. The permittivity between two fields is the change in electric displacement over the change in field, each applied to the relaxed cell. An axis's soft mode is the lowest transverse vibration that gives at least a tenth of the ions' permittivity along it, or else the one that gives most. Where several give about a tenth, a slight change in the forces can change which that is. A negative frequency is an imaginary one. A polar distortion is one that allows a polarisation which the ions on their ideal sites wouldn't, and may be only a dopant's off-centring. Shifts are from the nearest ideal sites, less the anions' mean shift. Their polarisation has no part from the electrons, and includes that of the atoms that move around a dopant or vacancy, which isn't ferroelectricity. Space groups hold within 0.012 Å, and coordinations are Hoppe's effective ones. A cell's framework is the bonds of the cations on Ti's sites, up to 1.3 times each one's mean length. The cell counts as its phase while it keeps most of the ideal framework's bonds, gains few others, and keeps roughly its shape, so it may be tilted, distorted, or rebuilt around a dopant.", "known_errors": ["Against measurements, where the first method is judged by marks that were set beforehand. In these checks alone, a cell with any polar distortion counts as having a 1/ε of 0, since none of the measured crystals is ferroelectric.", "1/ε of titanates and KTaO₃ at room temperature, in r²SCAN+rVV10, PBEsol and the LDA: 5 values are off by a mean 46%, 61% and 32%, or with signs −43%, −61% and −12% (mark 20%). That misses. Scored again afterwards, with each polar cell's own permittivity: 5 values are off by a mean 36%, 42% and 32%, or with signs −33%, −41% and −12%.", "1/ε of rutile, titanates and BaZrO₃ under 50 K, in r²SCAN+rVV10, PBEsol and the LDA: 6 values are off by a mean 32%, 49% and 31%, or with signs −27%, −49% and −2.7% (mark 20%). That misses.", "1/ε between undoped oxides or their axes, in r²SCAN+rVV10, PBEsol and the LDA: 20 changes are off by 23%, 24% and 26% of their mean size (mark 50%); the sign is right in 20, 20 and 20 of 20 (mark 80%). That passes. Scored again afterwards, with each polar cell's own permittivity: 20 changes are off by 24%, 26% and 26% of their mean size; the sign is right in 20, 19 and 20 of 20.", "1/ε with doping or alloying, in rutile, perovskites and MgO, where Al in rutile has only a sign, in r²SCAN+rVV10, PBEsol and the LDA: 7 changes are off by 132%, 122% and 136% of their mean size (mark 50%); the sign is right in 8, 5 and 7 of 10 (mark 80%). That misses. Scored again afterwards, with each polar cell's own permittivity: 7 changes are off by 62%, 72% and 63% of their mean size; the sign is right in 8, 6 and 7 of 10.", "Whether a crystal, alloy or strained film is ferroelectric when cold, in r²SCAN+rVV10, PBEsol and the LDA: it's right in 17, 15 and 17 of 19 (mark 80%). That passes.", "SrTiO₃'s permittivity between ±1 MV/cm at room temperature, from a fit that is probably extrapolated, and which of two directions in rutile a field lowers more, in r²SCAN+rVV10, PBEsol and the LDA: 1 value is off by 39%, 54% and 17%, or with signs 39%, 54% and 17% (mark 30%); the sign is right in 1, 1 and 1 of 1 (mark 100%). That misses.", "Undoped oxides' soft modes at room temperature, in r²SCAN+rVV10, PBEsol and the LDA: 11 values are off by a mean 17%, 27% and 15%, or with signs −14%, −27% and −9% (mark 15%). That misses.", "Undoped oxides' lattice constants at room temperature, in r²SCAN+rVV10, PBEsol and the LDA: 12 values are off by a mean 0.2%, 0.3% and 1.2%, or with signs −0.2%, −0.3% and −1.2% (mark 0.5%). That passes.", "Undoped oxides' optical permittivity, which for the first method is PBEsol's on its structure, in r²SCAN+rVV10, PBEsol and the LDA: 7 values are off by a mean 15%, 16% and 15%, or with signs 15%, 16% and 15% (mark 10%). That misses.", "Undoped oxides' gaps, mostly optical ones, in HSE06, the dielectric-dependent hybrid, r²SCAN+rVV10, PBEsol and the LDA: 18 values are off by a mean 8%, 6%, 29%, 42% and 40%, or with signs −2.6%, 3.0%, −29%, −42% and −40% (mark 10%); 11 changes are off by 38%, 20%, 38%, 48% and 43% of their mean size (mark 50%); the sign is right in 10, 11, 10, 9 and 10 of 11 (mark 80%). That passes.", "Undoped SrTiO₃ is slightly ferroelectric here in r²SCAN+rVV10 and PBEsol, but not in the LDA, so a change that undoes this can raise its permittivity. The real crystal isn't polar even when cold, because of its ions' quantum motion, which is left out here.", "A ferroelectric cell's permittivity is that of one frozen domain. So a dopant or strain that makes it more polar can lower it here, and yet raise it at room temperature, by bringing the Curie point nearer. No such permittivity has a check against measurements.", "A finer k-mesh moved a soft mode's force constant by up to 0.1 eV/Å² in rutile, anatase and SrTiO₃, which is about 3% of a permittivity of 100, and 30% of one of 1,000. Equivalent axes can differ by as much. Four cases were repeated whole on finer meshes, which moved their gaps by under 1%.", "In the first 63 repeats in Quantum ESPRESSO, with other potentials, PBEsol's 1/ε differed by a median 3%. Soft crystals differed more: KTaO₃'s permittivity was about 330 here and 2,500 there, and BaO's 109 and 75.", "A doped cell is one arrangement, and not an average over them. So the arrangement, and the cell's shape, can decide the sign of a change, and of a trend with the share.", "The learned potential slightly favours polar forms. Of the first 135 cells that were searched again from another seed, two ended lower, by 1 and 4 meV per formula unit. "], "doubts": ["Some of these results are doubtful; see the notes after them."], "static_permittivity_along_a_b_c": {"r²SCAN+rVV10": [530, 630, 120], "PBEsol": [540, 660, 81.3], "LDA": [278, 311, 143]}, "optical_permittivity_along_a_b_c": {"PBEsol on the r²SCAN+rVV10 structure": [6.23, 6.25, 5.97], "PBEsol": [6.18, 6.2, 5.84], "LDA": [6.27, 6.29, 6.1]}, "along b (the most polarisable axis in PBEsol)": {"static_permittivity's_numerical_range": {"r²SCAN+rVV10": [483, 940], "PBEsol": [490, 1070], "LDA": [270, 373]}, "permittivity_between_fields_of_±1_MV_per_cm": {"r²SCAN+rVV10": 216, "PBEsol": 220, "LDA": 188}, "polarisation_gained_in_each_field_uC_per_cm2": {"r²SCAN+rVV10": [19.06, 19.06], "PBEsol": [19.39, 19.39], "LDA": [16.54, 16.54]}, "energy_stored_in_each_field_J_per_cm3": {"r²SCAN+rVV10": [6.48, 6.48], "PBEsol": [6.47, 6.47], "LDA": [6.64, 6.64]}}, "soft_mode_along_a_b_c_per_cm": {"r²SCAN+rVV10": [65, 54, 56], "PBEsol": [64, 51, 63], "LDA": [80, 69, 56]}, "its_share_of_the_ions'_permittivity": {"r²SCAN+rVV10": [0.84, 0.85, 0.58], "PBEsol": [0.92, 0.88, 0.49], "LDA": [0.46, 0.56, 0.6]}, "the_cell's_lowest_and_highest_optical_vibration_per_cm": {"PBEsol": [51, 815]}, "gap_eV": {"r²SCAN+rVV10": 2.49, "PBEsol": 2.1, "LDA": 2.11, "HSE06": 3.62, "dielectric-dependent hybrid": 3.57}, "dielectric-dependent_hybrid's_share_of_exact_exchange": 0.163, "space_group": {"r²SCAN+rVV10": "Pmm2, with a polar distortion", "PBEsol": "Pmm2, with a polar distortion", "LDA": "Pmm2, with a polar distortion"}, "a_b_c_A": {"r²SCAN+rVV10": [3.872, 3.868, 3.902], "PBEsol": [3.866, 3.859, 3.905], "LDA": [3.831, 3.825, 3.858]}, "angles_deg": {"r²SCAN+rVV10": [90.0, 90.0, 90.0], "PBEsol": [90.0, 90.0, 90.0], "LDA": [90.0, 90.0, 90.0]}, "volume_per_formula_unit_A3": {"r²SCAN+rVV10": 58.45, "PBEsol": 58.25, "LDA": 56.52}, "mean_polar_shift_of_Ti_along_a_b_c_A": {"r²SCAN+rVV10": [0.0, 0.0, 0.091], "PBEsol": [0.0, 0.0, 0.111], "LDA": [0.0, 0.0, 0.076]}, "mean_angle_at_the_anions_that_join_octahedra_deg": {"r²SCAN+rVV10": 165.7, "PBEsol": 164.3, "LDA": 164.0}, "what_explains_them_in_r²SCAN+rVV10": {"by_element": {"Ca": {"mean_bond_A": 2.587, "shortest_bond_A": 2.411, "coordination": 9.1, "largest_shift_A": 0.26, "mean_PBEsol_born_charge_along_a_b_c_e": [2.51, 2.52, 2.57]}, "Sr": {"mean_bond_A": 2.698, "shortest_bond_A": 2.509, "coordination": 10.7, "largest_shift_A": 0.13, "mean_PBEsol_born_charge_along_a_b_c_e": [2.53, 2.52, 2.59]}, "Ti": {"mean_bond_A": 1.947, "shortest_bond_A": 1.865, "coordination": 5.8, "largest_shift_A": 0.1, "mean_PBEsol_born_charge_along_a_b_c_e": [7.07, 7.11, 6.6]}, "O": {"largest_shift_A": 0.32, "mean_PBEsol_born_charge_along_a_b_c_e": [-3.2, -3.21, -3.06]}}, "framework's_bonds": {"ideal": 48, "lost": 0, "new": 0}, "valence_edge": {"over_the_mean_potential_at_the_oxygen_cores_eV": 122.11, "elements'_shares": {"O": 0.97}}, "conduction_edge": {"over_the_mean_potential_at_the_oxygen_cores_eV": 124.6, "elements'_shares": {"Ti": 0.94}}}, "changes": {"from": "perovskite SrTiO₃, stress-free", "1000 over the mean static permittivity": {"r²SCAN+rVV10": 0.9, "PBEsol": -0.8, "LDA": 2.6, "methods_agree_on_the_sign": "no"}, "the permittivity between fields of ±1 MV/cm along the most polarisable axis": {"r²SCAN+rVV10": -23.0, "PBEsol": -47.0, "LDA": -7.0, "methods_agree_on_the_sign": "yes"}, "the gap, in eV": {"r²SCAN+rVV10": 0.11, "PBEsol": -0.02, "LDA": 0.13, "HSE06": 0.13, "dielectric-dependent hybrid": 0.15, "methods_agree_on_the_sign": "too close to tell"}}, "r²SCAN+rVV10_structure": {"cell_A": [[7.745, 0.0, 0.0], [0.0, 7.736, 0.0], [0.0, 0.0, 7.804]], "fractional_positions": {"Ca": "0.0000 0.0000 0.0289; 0.0000 0.0000 0.5073", "Sr": "0.0000 0.5000 0.9912; 0.0000 0.5000 0.4946; 0.5000 0.0000 0.0115; 0.5000 0.0000 0.5106; 0.5000 0.5000 0.9993; 0.5000 0.5000 0.5096", "Ti": "0.2501 0.2492 0.2578; 0.2462 0.2463 0.7564; 0.2501 0.7508 0.2578; 0.2462 0.7537 0.7564; 0.7499 0.2492 0.2578; 0.7538 0.2463 0.7564; 0.7499 0.7508 0.2578; 0.7538 0.7537 0.7564", "O": "0.2252 0.2261 0.9957; 0.0000 0.2160 0.2698; 0.2755 0.0000 0.2621; 0.2668 0.2668 0.4955; 0.0000 0.2696 0.7246; 0.2264 0.0000 0.7193; 0.2252 0.7739 0.9957; 0.0000 0.7840 0.2698; 0.2232 0.5000 0.2295; 0.2668 0.7332 0.4955; 0.0000 0.7304 0.7246; 0.2666 0.5000 0.7655; 0.7748 0.2261 0.9957; 0.5000 0.2716 0.2275; 0.7245 0.0000 0.2621; 0.7332 0.2668 0.4955; 0.5000 0.2289 0.7644; 0.7736 0.0000 0.7193; 0.7748 0.7739 0.9957; 0.5000 0.7284 0.2275; 0.7768 0.5000 0.2295; 0.7332 0.7332 0.4955; 0.5000 0.7711 0.7644; 0.7334 0.5000 0.7655"}}, "notes_on_the_results": {"doubts": ["In r²SCAN+rVV10 and PBEsol a vibration that carries a dipole is so soft that the static permittivity along b (the most polarisable axis in PBEsol) is uncertain by more than 20%.", "In r²SCAN+rVV10, PBEsol and the LDA the cell is polar, so its permittivity may be a frozen ferroelectric's, and far from that at room temperature."]}, "run_times": ["a search with the learned potential PET-MAD, 3 runs (20 to 40 atoms): 93 to 250 s each on 16 vCPUs (AMD EPYC).", "PBEsol relaxation in VASP, 4 runs (40 atoms): 329 to 905 s each on 32 vCPUs (AMD EPYC).", "PBEsol forces on displaced atoms in VASP, 5 runs (40 atoms): 1,437 to 1,704 s each on 32 vCPUs (AMD EPYC).", "r²SCAN+rVV10 relaxation in VASP, 2 runs (40 atoms): 787 to 1,473 s each on 32 vCPUs (AMD EPYC).", "PBEsol permittivity and Born charges by perturbation theory in VASP, 2 runs (40 atoms): 2,251 to 3,094 s each on 32 vCPUs (AMD EPYC, Intel Xeon).", "r²SCAN+rVV10 forces on displaced atoms in VASP, 4 runs (40 atoms): 1,087 to 1,432 s each on 32 vCPUs (AMD EPYC).", "r²SCAN+rVV10 relaxation under constant forces in VASP, 2 runs (40 atoms): 908 to 1,282 s each on 32 vCPUs (AMD EPYC, Intel Xeon).", "r²SCAN+rVV10 levels on a fine mesh in VASP (40 atoms): 1,090 s on 32 vCPUs (AMD EPYC).", "PBEsol relaxation under constant forces in VASP (40 atoms): 853 s on 32 vCPUs (AMD EPYC).", "PBEsol levels on a fine mesh in VASP, 2 runs (40 atoms): 427 to 461 s each on 32 vCPUs (AMD EPYC, Intel Xeon).", "LDA relaxation in VASP (40 atoms): 737 s on 32 vCPUs (AMD EPYC).", "LDA forces on displaced atoms in VASP, 2 runs (40 atoms): 423 to 808 s each on 32 vCPUs (AMD EPYC, Intel Xeon).", "LDA permittivity and Born charges by perturbation theory in VASP (40 atoms): 1,779 s on 32 vCPUs (AMD EPYC).", "LDA relaxation under constant forces in VASP (40 atoms): 460 s on 32 vCPUs (Intel Xeon).", "LDA levels on a fine mesh in VASP (40 atoms): 506 s on 32 vCPUs (AMD EPYC).", "HSE06 single point in VASP, 3 runs (20 to 40 atoms): 371 to 797 s each on 32 vCPUs (AMD EPYC, Intel Xeon).", "dielectric-dependent hybrid single point in VASP (40 atoms): 771 s on 32 vCPUs (Intel Xeon).", "PBEsol relaxation in VASP, 4 runs (20 atoms): 103 to 316 s each on 16 vCPUs (AMD EPYC, Intel Xeon).", "PBEsol forces on displaced atoms in VASP, 4 runs (20 atoms): 582 to 1,289 s each on 16 vCPUs (AMD EPYC).", "r²SCAN+rVV10 relaxation in VASP, 3 runs (20 atoms): 293 to 1,237 s each on 16 vCPUs (AMD EPYC).", "PBEsol permittivity and Born charges by perturbation theory in VASP, 2 runs (20 atoms): 872 to 1,308 s each on 16 vCPUs (AMD EPYC).", "r²SCAN+rVV10 forces on displaced atoms in VASP, 6 runs (20 atoms): 498 to 1,066 s each on 16 vCPUs (AMD EPYC, Intel Xeon).", "LDA relaxation in VASP, 2 runs (20 atoms): 141 to 856 s each on 16 vCPUs (AMD EPYC).", "LDA forces on displaced atoms in VASP, 4 runs (20 atoms): 135 to 623 s each on 16 vCPUs (AMD EPYC).", "PBEsol levels on a fine mesh in VASP, 2 runs (20 atoms): 107 to 176 s each on 16 vCPUs (AMD EPYC, Intel Xeon)."]}